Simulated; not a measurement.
{"formula": "Ca2In4Bi3", "space_group": "C2/m", "property": "plasma frequency and Fermi velocity", "method": {"name": "r²SCAN+rVV10", "program": "The DFT code and BoltzTraP2 26.3.1", "known_error": "In our tests on 28 metals, its plasma frequencies missed the measured ones by 13% in the median and were mostly too high, most of all in the magnets Fe and FeSn, at 1.7 and 2.6 times the measured."}, "notes": ["BoltzTraP2 interpolated the bands from 4991 irreducible k-points. The sums over the Fermi surface are at 300 K, without spin–orbit coupling. The plasma frequency is Drude's, unscreened. All electrons are taken to have one mean free path λ, which isn't calculated. Correlations that make electrons heavier are left out."], "values": {"plasma_frequency_eV": 4.36, "rms_fermi_velocity_1e5_m_per_s": 6.63, "resistivity_times_mean_free_path_1e-16_ohm_m2": 18.4, "lowest_plasma_frequency_eV": 3.57, "highest_plasma_frequency_eV": 5.12, "resistivity_times_mean_free_path_along_best_axis_1e-16_ohm_m2": 14.3, "resistivity_times_mean_free_path_along_worst_axis_1e-16_ohm_m2": 26.1}, "structure": {"cell": {"a": 11.863, "b": 4.31, "c": 11.077, "beta": 115.85}, "sites": [["Ca", "4i", 0.3388, 0, 0.773], ["In", "4i", 0.0332, 0, 0.6876], ["In", "4i", 0.3283, 0, 0.0962], ["Bi", "2a", 0, 0, 0], ["Bi", "4i", 0.3519, 0, 0.4761]], "relaxed_in": "r²SCAN+rVV10", "starting_structure": "a calculated one from the Alexandria database"}, "ground_state": {"method": "r²SCAN+rVV10", "program": "dft", "energy_above_hull_meV_per_atom": 100, "magnetic_order": "none"}, "notes_on_the_results": {"notes": ["The plasma frequency is 5.12 eV along b, 4.25 at 10° from [10−1] and 3.57 at 6° from [101], with a root mean square of 4.36. On their own k-mesh, these sums have 0.47 states per eV and atom at the Fermi level.", "The resistivity times λ is 14.3 × 10⁻¹⁶ Ω m² along b, 18.4 at 4° from [10−1] and 26.1 along [101], with a harmonic mean of 18.4."]}, "run_times": {"this_property": ["r²SCAN+rVV10 single point with band energies, 11 runs (9 atoms, 200 k-points): from 13 s (bands at 112 k-points) to 49 s (bands at 1,713 k-points) on 16 vCPUs (AMD EPYC), summing to 5.9 min.", "BoltzTraP2, band interpolation and Boltzmann transport, 4 runs (9 atoms): from 7 s (6 bands, 112 irreducible k-points) to 25 s (7 bands, 1,713 irreducible k-points) on 4 vCPUs (AMD EPYC), summing to 50 s.", "BoltzTraP2, band interpolation and Boltzmann transport (9 atoms, 7 bands, 4,991 irreducible k-points): 61 s on 32 vCPUs (Intel Xeon).", "Together these used 2.2 vCPU-hours."]}}